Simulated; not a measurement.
{"formula": "TlSbS2", "space_group": "P-1", "property": "permittivity and refractive index", "units": {}, "notes": ["The starting structure is a measured one from the Crystallography Open Database, with 16 atoms in the primitive cell.", "A method without structure_from relaxed the crystal itself. Its time sums all of its runs on this crystal, with any search of magnetic orders. A method with structure_from starts from that ground state, whose runs its time leaves out, and so does one with relaxed_again_from, which then relaxes the crystal by its own method. Runs on elements and free atoms, which many crystals share, are mostly left out too. Machines differ, so like runs' times can differ severalfold. K-points are counted before symmetry."], "notes_on_several_methods": [{"methods": ["B3LYP", "HSE06 in our DFT code, on the structure from HSE06", "HSEsol", "PBE0", "r²SCAN0", "r²SCANh"], "note": "The force constants come from a coarser k-mesh than usual, and are corrected by the change that r²SCAN shows between the two."}], "caution": "Some of these results are doubtful; see the notes after them.", "calculated": {"the local density approximation": [{"method": "LDA", "program": "our DFT code", "structure_from": "LDA", "calculation": "the dielectric response", "qualified_as": {"refractive index": "of the electrons alone, at long wavelengths", "birefringence": "of the electrons alone, at long wavelengths; in size"}, "caution": "Some of these results are doubtful; see the notes after them.", "values": {"static permittivity": 46.3, "electronic permittivity": 14.2, "refractive index": 3.77, "birefringence": 0.616}, "details": {"static permittivity": "a mean over directions, with 25.7 along a, 25.8 across it in the plane of a and b, and 87.5 normal to that of the calculated P-1 cell", "electronic permittivity": "a mean over directions, with 13.7 along a, 12.4 across it in the plane of a and b, and 16.4 normal to that of the calculated P-1 cell", "refractive index": "a mean over directions, with 3.71 along a, 3.53 across it in the plane of a and b, and 4.05 normal to that of the calculated P-1 cell"}, "vCPU_hours": 1.9, "longest_run": "Our DFT code, LDA DFPT Γ-point phonons, permittivity and Born charges with their ground state (16 atoms, 120 k-points, 192-point k-mesh for the density and further k-points of its own for the field's response): 7.0 min on 16 vCPUs (Intel Xeon)", "notes_on_the_results": {"notes": ["The k-mesh may be coarse for the vibrations. It wasn't refined further, since a small error in their forces would change the static permittivity by under 4%.", "In LDA, whose gaps are usually too narrow, the least direct gap is only 0.75 eV, so the index and the figures that follow from it may be too large."]}}], "GGAs": [{"method": "BLYP", "program": "our DFT code", "structure_from": "BLYP", "calculation": "the dielectric response", "qualified_as": {"refractive index": "of the electrons alone, at long wavelengths", "birefringence": "of the electrons alone, at long wavelengths; in size"}, "caution": "Some of these results are doubtful; see the notes after them.", "values": {"electronic permittivity": 6.61, "refractive index": 2.57, "birefringence": 0.988}, "details": {"electronic permittivity": "a mean over directions, with 5.93 along a, 4.41 across it in the plane of a and b, and 9.48 normal to that of the calculated P2/c cell", "refractive index": "a mean over directions, with 2.44 along a, 2.1 across it in the plane of a and b, and 3.08 normal to that of the calculated P2/c cell"}, "vCPU_hours": 0.56, "longest_run": "Our DFT code, BLYP DFPT Γ-point phonons, permittivity and Born charges with their ground state (16 atoms, 32 k-points, further k-points of its own for the field's response): 64 s on 16 vCPUs (AMD EPYC)", "notes_on_the_results": {"notes": ["Its relaxed structure has space group P2/c.", "The static permittivity is too unsure to count as a result. A polar vibration, at 19 cm⁻¹, is too near zero to tell whether the crystal would distort, since for such a vibration a real frequency under 20 cm⁻¹ can't be told from an imaginary one."]}}, {"method": "PBE", "program": "our DFT code", "structure_from": "PBE", "calculation": "the dielectric response", "qualified_as": {"refractive index": "of the electrons alone, at long wavelengths", "birefringence": "of the electrons alone, at long wavelengths; in size"}, "caution": "Some of these results are doubtful; see the notes after them.", "values": {"static permittivity": 49.6, "electronic permittivity": 8.84, "refractive index": 2.97, "birefringence": 0.71}, "details": {"static permittivity": "a mean over directions, with 20.1 along a, 26 across it in the plane of a and b, and 103 normal to that of the calculated P-1 cell", "electronic permittivity": "a mean over directions, with 7.66 along a, 7.68 across it in the plane of a and b, and 11.2 normal to that of the calculated P-1 cell", "refractive index": "a mean over directions, with 2.77 along a, 2.77 across it in the plane of a and b, and 3.34 normal to that of the calculated P-1 cell"}, "vCPU_hours": 11, "longest_run": "Our DFT code, PBE DFPT Γ-point phonons with their ground state (16 atoms, 216 k-points): 27 min on 16 vCPUs (AMD EPYC)", "notes_on_the_results": {"notes": ["In PBE, whose gaps are usually too narrow, the least direct gap is only 1.43 eV, so the index and the figures that follow from it may be too large."]}}, {"method": "PBEsol", "program": "our DFT code", "structure_from": "PBEsol", "calculation": "the dielectric response", "qualified_as": {"refractive index": "of the electrons alone, at long wavelengths", "birefringence": "of the electrons alone, at long wavelengths; in size"}, "caution": "Some of these results are doubtful; see the notes after them.", "values": {"static permittivity": 45.8, "electronic permittivity": 12.2, "refractive index": 3.49, "birefringence": 0.625}, "details": {"static permittivity": "a mean over directions, with 22.8 along a, 23.8 across it in the plane of a and b, and 90.7 normal to that of the calculated P-1 cell", "electronic permittivity": "a mean over directions, with 11.3 along a, 10.7 across it in the plane of a and b, and 14.5 normal to that of the calculated P-1 cell", "refractive index": "a mean over directions, with 3.36 along a, 3.27 across it in the plane of a and b, and 3.81 normal to that of the calculated P-1 cell"}, "vCPU_hours": 1.7, "longest_run": "Our DFT code, PBEsol DFPT Γ-point phonons with their ground state (16 atoms, 224 k-points): 4.4 min on 16 vCPUs (AMD EPYC)", "notes_on_the_results": {"notes": ["In PBEsol, whose gaps are usually too narrow, the least direct gap is only 1.01 eV, so the index and the figures that follow from it may be too large."]}}, {"method": "PBEsol", "program": "our DFT code", "structure_from": "r²SCAN+rVV10", "calculation": "the electrons' response", "qualified_as": {"electronic permittivity": "on the structure from r²SCAN+rVV10", "refractive index": "on the structure from r²SCAN+rVV10, of the electrons alone, at long wavelengths", "birefringence": "on the structure from r²SCAN+rVV10, of the electrons alone, at long wavelengths; in size"}, "values": {"electronic permittivity": 10.8, "refractive index": 3.29, "birefringence": 0.647}, "details": {"electronic permittivity": "a mean over directions, with 9.92 along a, 9.38 across it in the plane of a and b, and 13.1 normal to that of the calculated P-1 cell", "refractive index": "a mean over directions, with 3.15 along a, 3.06 across it in the plane of a and b, and 3.63 normal to that of the calculated P-1 cell"}, "vCPU_hours": 0.34, "longest_run": "Our DFT code, PBEsol DFPT permittivity and Born charges with their ground state (16 atoms, 40 k-points, further k-points of its own for the field's response): 67 s on 16 vCPUs (AMD EPYC)"}, {"method": "revPBE", "program": "our DFT code", "structure_from": "revPBE", "calculation": "the dielectric response", "qualified_as": {"refractive index": "of the electrons alone, at long wavelengths", "birefringence": "of the electrons alone, at long wavelengths; in size"}, "caution": "Some of these results are doubtful; see the notes after them.", "values": {"electronic permittivity": 5.31, "refractive index": 2.31, "birefringence": 1.2}, "details": {"electronic permittivity": "a mean over directions, with 5 along a, 2.77 across it in the plane of a and b, and 8.18 normal to that of the calculated P2/c cell", "refractive index": "a mean over directions, with 2.24 along a, 1.66 across it in the plane of a and b, and 2.86 normal to that of the calculated P2/c cell"}, "vCPU_hours": 0.92, "longest_run": "Our DFT code, revPBE DFPT Γ-point phonons with their ground state (16 atoms, 96 k-points): 2.1 min on 16 vCPUs (Intel Xeon)", "notes_on_the_results": {"notes": ["Its relaxed structure has space group P2/c.", "The static permittivity is too unsure to count as a result. A polar vibration, at 7 cm⁻¹, is too near zero to tell whether the crystal would distort, since for such a vibration a real frequency under 20 cm⁻¹ can't be told from an imaginary one."]}}, {"method": "RPBE", "program": "our DFT code", "structure_from": "RPBE", "calculation": "the dielectric response", "qualified_as": {"refractive index": "of the electrons alone, at long wavelengths", "birefringence": "of the electrons alone, at long wavelengths; in size"}, "caution": "Some of these results are doubtful; see the notes after them.", "values": {"electronic permittivity": 5.51, "refractive index": 2.35, "birefringence": 1.14}, "details": {"electronic permittivity": "a mean over directions, with 5.03 along a, 3.12 across it in the plane of a and b, and 8.4 normal to that of the calculated P2/c cell", "refractive index": "a mean over directions, with 2.24 along a, 1.77 across it in the plane of a and b, and 2.9 normal to that of the calculated P2/c cell"}, "vCPU_hours": 0.73, "longest_run": "Our DFT code, RPBE DFPT Γ-point phonons, permittivity and Born charges with their ground state (16 atoms, 24 k-points, further k-points of its own for the field's response): 84 s on 16 vCPUs (AMD EPYC)", "notes_on_the_results": {"notes": ["Its relaxed structure has space group P2/c.", "The static permittivity is too unsure to count as a result. A polar vibration, at 8i cm⁻¹, is too near zero to tell whether the crystal would distort, since for such a vibration a real frequency under 20 cm⁻¹ can't be told from an imaginary one."]}}], "GGAs with dispersion forces": [{"method": "PBE+D3", "program": "our DFT code", "structure_from": "PBE+D3", "calculation": "the dielectric response", "qualified_as": {"refractive index": "of the electrons alone, at long wavelengths", "birefringence": "of the electrons alone, at long wavelengths; in size"}, "caution": "Some of these results are doubtful; see the notes after them.", "values": {"static permittivity": 41.8, "electronic permittivity": 11.1, "refractive index": 3.34, "birefringence": 0.604}, "details": {"static permittivity": "a mean over directions, with 21 along a, 21.5 across it in the plane of a and b, and 83 normal to that of the calculated P-1 cell", "electronic permittivity": "a mean over directions, with 10.3 along a, 9.75 across it in the plane of a and b, and 13.3 normal to that of the calculated P-1 cell", "refractive index": "a mean over directions, with 3.21 along a, 3.12 across it in the plane of a and b, and 3.65 normal to that of the calculated P-1 cell"}, "vCPU_hours": 9.4, "longest_run": "Our DFT code, PBE+D3 DFPT Γ-point phonons with their ground state (16 atoms, 224 k-points): 22 min on 16 vCPUs (AMD EPYC)", "notes_on_the_results": {"notes": ["In PBE+D3, whose gaps are usually too narrow, the least direct gap is only 1.14 eV, so the index and the figures that follow from it may be too large."]}}, {"method": "revPBE+D3", "program": "our DFT code", "structure_from": "revPBE+D3", "calculation": "the dielectric response", "qualified_as": {"refractive index": "of the electrons alone, at long wavelengths", "birefringence": "of the electrons alone, at long wavelengths; in size"}, "caution": "Some of these results are doubtful; see the notes after them.", "values": {"static permittivity": 52.2, "electronic permittivity": 9.35, "refractive index": 3.06, "birefringence": 0.598}, "details": {"static permittivity": "a mean over directions, with 21.3 along a, 23.7 across it in the plane of a and b, and 112 normal to that of the calculated P-1 cell", "electronic permittivity": "a mean over directions, with 8.18 along a, 8.28 across it in the plane of a and b, and 11.6 normal to that of the calculated P-1 cell", "refractive index": "a mean over directions, with 2.86 along a, 2.88 across it in the plane of a and b, and 3.4 normal to that of the calculated P-1 cell"}, "vCPU_hours": 10, "longest_run": "Our DFT code, revPBE+D3 DFPT Γ-point phonons with their ground state (16 atoms, 224 k-points): 26 min on 16 vCPUs (AMD EPYC)", "notes_on_the_results": {"notes": ["In revPBE+D3, whose gaps are usually too narrow, the least direct gap is only 1.47 eV, so the index and the figures that follow from it may be too large.", "D3's coefficients change steeply with this crystal's size, which may have given it a false cell, energy, modulus or magnetic order."]}}], "meta-GGAs": [{"method": "r²SCAN", "program": "our DFT code", "structure_from": "r²SCAN+rVV10", "calculation": "the dielectric response", "qualified_as": {"refractive index": "of the electrons alone, at long wavelengths", "birefringence": "of the electrons alone, at long wavelengths; in size"}, "values": {"electronic permittivity": 9.17, "refractive index": 3.03, "birefringence": 0.581}, "details": {"electronic permittivity": "a mean over directions, with 8.37 along a, 8.02 across it in the plane of a and b, and 11.1 normal to that of the calculated P-1 cell", "refractive index": "a mean over directions, with 2.89 along a, 2.83 across it in the plane of a and b, and 3.34 normal to that of the calculated P-1 cell"}, "vCPU_hours": 1.3, "longest_run": "Our DFT code, r²SCAN+rVV10 finite-difference Γ-point phonons with their ground state (16 atoms, 40 k-points): 3.5 min on 16 vCPUs (AMD EPYC)", "time_is_shared_with": ["r²SCAN+rVV10"]}, {"method": "r²SCAN", "program": "our DFT code", "structure_from": "r²SCAN", "calculation": "the dielectric response", "qualified_as": {"refractive index": "of the electrons alone, at long wavelengths", "birefringence": "of the electrons alone, at long wavelengths; in size"}, "values": {"static permittivity": 57.0, "electronic permittivity": 8.39, "refractive index": 2.9, "birefringence": 0.625}, "details": {"static permittivity": "a mean over directions, with 18.8 along a, 21.1 across it in the plane of a and b, and 131 normal to that of the calculated P-1 cell", "electronic permittivity": "a mean over directions, with 7.57 along a, 7.19 across it in the plane of a and b, and 10.4 normal to that of the calculated P-1 cell", "refractive index": "a mean over directions, with 2.75 along a, 2.68 across it in the plane of a and b, and 3.23 normal to that of the calculated P-1 cell"}, "vCPU_hours": 0.95, "longest_run": "Our DFT code, r²SCAN DFPT Γ-point phonons, permittivity and Born charges with their ground state (16 atoms, 40 k-points, further k-points of its own for the field's response): 1.9 min on 16 vCPUs (AMD EPYC)"}, {"method": "r²SCAN", "program": "our DFT code", "structure_from": "r²SCAN+D4", "calculation": "the dielectric response", "qualified_as": {"refractive index": "of the electrons alone, at long wavelengths", "birefringence": "of the electrons alone, at long wavelengths; in size"}, "values": {"electronic permittivity": 8.54, "refractive index": 2.92, "birefringence": 0.582}, "details": {"electronic permittivity": "a mean over directions, with 7.85 along a, 7.38 across it in the plane of a and b, and 10.4 normal to that of the calculated P-1 cell", "refractive index": "a mean over directions, with 2.8 along a, 2.72 across it in the plane of a and b, and 3.23 normal to that of the calculated P-1 cell"}, "vCPU_hours": 1.9, "longest_run": "Our DFT code, r²SCAN+D4 finite-difference Γ-point phonons with their ground state (16 atoms, 40 k-points): 4.3 min on 16 vCPUs (AMD EPYC)", "time_is_shared_with": ["r²SCAN+D4"]}, {"method": "r²SCAN with spin–orbit coupling", "program": "our DFT code", "structure_from": "r²SCAN+rVV10", "calculation": "an absorption spectrum with spin–orbit coupling", "qualified_as": {"electronic permittivity": "by independent particles and with the shift to HSE06's gap; a mean over directions", "refractive index": "by independent particles and with the shift to HSE06's gap, at long wavelengths; a mean over directions", "birefringence": "by independent particles and with the shift to HSE06's gap, at long wavelengths; in size"}, "values": {"electronic permittivity": 9.57, "refractive index": 3.09, "birefringence": 0.509}, "vCPU_hours": 12, "longest_run": "Our DFT code, r²SCAN+SOC single point with independent-particle optics (16 atoms, 40 k-points, 320-point k-mesh for the optics, 154 empty bands): 36 min on 16 vCPUs (AMD EPYC)", "notes_on_the_results": {"notes": ["The value at 589 nm is rough: near that height above the edge, a sum on this k-mesh without the coupling is up to 30% off the converged absorption."]}}, {"method": "r²SCAN+D3", "program": "our DFT code", "structure_from": "r²SCAN+D3", "calculation": "the dielectric response", "qualified_as": {"refractive index": "of the electrons alone, at long wavelengths", "birefringence": "of the electrons alone, at long wavelengths; in size"}, "values": {"static permittivity": 48.3, "electronic permittivity": 9.03, "refractive index": 3.01, "birefringence": 0.591}, "details": {"static permittivity": "a mean over directions, with 18.5 along a, 20.2 across it in the plane of a and b, and 106 normal to that of the calculated P-1 cell", "electronic permittivity": "a mean over directions, with 8.2 along a, 7.87 across it in the plane of a and b, and 11 normal to that of the calculated P-1 cell", "refractive index": "a mean over directions, with 2.86 along a, 2.81 across it in the plane of a and b, and 3.32 normal to that of the calculated P-1 cell"}, "vCPU_hours": 1.4, "longest_run": "Our DFT code, r²SCAN+D3 DFPT Γ-point phonons, permittivity and Born charges with their ground state (16 atoms, 40 k-points, further k-points of its own for the field's response): 3.5 min on 16 vCPUs (AMD EPYC)"}, {"method": "r²SCAN+D4", "program": "our DFT code", "structure_from": "r²SCAN+D4", "calculation": "the dielectric response", "values": {"static permittivity": 45.8}, "details": {"static permittivity": "a mean over directions, with 19.3 along a, 19.5 across it in the plane of a and b, and 98.4 normal to that of the calculated P-1 cell"}, "vCPU_hours": 1.9, "longest_run": "Our DFT code, r²SCAN+D4 finite-difference Γ-point phonons with their ground state (16 atoms, 40 k-points): 4.3 min on 16 vCPUs (AMD EPYC)", "time_is_shared_with": ["r²SCAN"]}, {"method": "r²SCAN+rVV10", "program": "VASP 6.6.1", "structure_from": "r²SCAN+rVV10", "calculation": "the dielectric response", "qualified_as": {"static permittivity": "with our DFT code's ε∞"}, "notes": ["The repeat took the electronic permittivity from our DFT code, so it doesn't test that."], "values": {"static permittivity": 43.8}, "details": {"static permittivity": "a mean over directions, with 18.1 along a, 19.5 across it in the plane of a and b, and 94 normal to that of the calculated P-1 cell"}}, {"method": "r²SCAN+rVV10", "program": "our DFT code", "structure_from": "r²SCAN+rVV10", "calculation": "the dielectric response", "values": {"static permittivity": 46.3}, "details": {"static permittivity": "a mean over directions, with 18.6 along a, 20.1 across it in the plane of a and b, and 100 normal to that of the calculated P-1 cell"}, "vCPU_hours": 1.3, "longest_run": "Our DFT code, r²SCAN+rVV10 finite-difference Γ-point phonons with their ground state (16 atoms, 40 k-points): 3.5 min on 16 vCPUs (AMD EPYC)", "time_is_shared_with": ["r²SCAN"]}, {"method": "r²SCAN+rVV10 with independent particles and r²SCAN+rVV10's gap", "program": "our DFT code", "structure_from": "r²SCAN+rVV10", "calculation": "an absorption spectrum", "qualified_as": {"electronic permittivity": "a mean over directions", "refractive index": "at long wavelengths; a mean over directions", "birefringence": "at long wavelengths; in size"}, "values": {"electronic permittivity": 10.1, "refractive index": 3.18, "birefringence": 0.536}, "vCPU_hours": 1.6, "longest_run": "Our DFT code, r²SCAN+rVV10 single point with independent-particle optics (16 atoms, 40 k-points, 77 empty bands): 5.7 min on 16 vCPUs (Intel Xeon)"}], "hybrid functionals": [{"method": "B3LYP", "program": "our DFT code", "structure_from": "B3LYP", "calculation": "the dielectric response", "qualified_as": {"refractive index": "of the electrons alone, at long wavelengths", "birefringence": "of the electrons alone, at long wavelengths; in size"}, "notes": ["Those differ slightly, which adds to the error of any difference between the runs, and can by itself fail a check."], "caution": "Some of these results are doubtful; see the notes after them.", "values": {"electronic permittivity": 5.77, "refractive index": 2.4, "birefringence": 0.569}, "details": {"electronic permittivity": "a mean over directions, with 5.25 along a, 4.98 across it in the plane of a and b, and 7.08 normal to that of the calculated P-1 cell", "refractive index": "a mean over directions, with 2.29 along a, 2.23 across it in the plane of a and b, and 2.66 normal to that of the calculated P-1 cell"}, "vCPU_hours": 167, "longest_run": "Our DFT code, B3LYP DFPT permittivity and Born charges with their ground state (16 atoms, 40 k-points): 3.9 h on 32 vCPUs (AMD EPYC)", "notes_on_the_results": {"notes": ["Its relaxation moved far from the starting structure, so its bonding may differ from the real crystal's.", "The static permittivity is too unsure to count as a result. A polar vibration, at 18 cm⁻¹, is too near zero to tell whether the crystal would distort, since for such a vibration a real frequency under 20 cm⁻¹ can't be told from an imaginary one."]}}, {"method": "HSE06", "program": "our DFT code", "structure_from": "HSE06", "calculation": "the dielectric response", "qualified_as": {"refractive index": "of the electrons alone, at long wavelengths", "birefringence": "of the electrons alone, at long wavelengths; in size"}, "caution": "Some of these results are doubtful; see the notes after them.", "values": {"electronic permittivity": 7.43, "refractive index": 2.73, "birefringence": 0.634}, "details": {"electronic permittivity": "a mean over directions, with 6.63 along a, 6.29 across it in the plane of a and b, and 9.38 normal to that of the calculated P-1 cell", "refractive index": "a mean over directions, with 2.57 along a, 2.51 across it in the plane of a and b, and 3.06 normal to that of the calculated P-1 cell"}, "vCPU_hours": 297, "longest_run": "Our DFT code, HSE06 DFPT permittivity and Born charges with their ground state (16 atoms, 50 k-points): 8.1 h on 32 vCPUs (AMD EPYC)", "notes_on_the_results": {"notes": ["The static permittivity is too unsure to count as a result. A polar vibration, at 19 cm⁻¹, is too near zero to tell whether the crystal would distort, since for such a vibration a real frequency under 20 cm⁻¹ can't be told from an imaginary one."]}}, {"method": "HSE06", "program": "our DFT code", "structure_from": "r²SCAN+rVV10", "calculation": "the electrons' response", "qualified_as": {"electronic permittivity": "on the structure from r²SCAN+rVV10", "refractive index": "on the structure from r²SCAN+rVV10, of the electrons alone, at long wavelengths", "birefringence": "on the structure from r²SCAN+rVV10, of the electrons alone, at long wavelengths; in size"}, "caution": "Some of these results are doubtful; see the notes after them.", "values": {"electronic permittivity": 8.74, "refractive index": 2.96, "birefringence": 0.561}, "details": {"electronic permittivity": "a mean over directions, with 7.92 along a, 7.68 across it in the plane of a and b, and 10.6 normal to that of the calculated P-1 cell", "refractive index": "a mean over directions, with 2.81 along a, 2.77 across it in the plane of a and b, and 3.26 normal to that of the calculated P-1 cell"}, "vCPU_hours": 29, "longest_run": "Our DFT code, HSE06 DFPT permittivity and Born charges with their ground state (16 atoms, 50 k-points): 40 min on 32 vCPUs (Intel Xeon)"}, {"method": "HSEsol", "program": "our DFT code", "structure_from": "HSEsol", "calculation": "the dielectric response", "qualified_as": {"refractive index": "of the electrons alone, at long wavelengths", "birefringence": "of the electrons alone, at long wavelengths; in size"}, "caution": "Some of these results are doubtful; see the notes after them.", "values": {"static permittivity": 59.5, "electronic permittivity": 8.97, "refractive index": 3.0, "birefringence": 0.571}, "details": {"static permittivity": "a mean over directions, with 19.5 along a, 23.6 across it in the plane of a and b, and 135 normal to that of the calculated P-1 cell", "electronic permittivity": "a mean over directions, with 8.05 along a, 7.94 across it in the plane of a and b, and 10.9 normal to that of the calculated P-1 cell", "refractive index": "a mean over directions, with 2.84 along a, 2.82 across it in the plane of a and b, and 3.31 normal to that of the calculated P-1 cell"}, "vCPU_hours": 50, "longest_run": "Our DFT code, HSEsol DFPT permittivity and Born charges with their ground state (16 atoms, 50 k-points): 38 min on 32 vCPUs (Intel Xeon)"}, {"method": "PBE0", "program": "our DFT code", "structure_from": "PBE0", "calculation": "the dielectric response", "qualified_as": {"refractive index": "of the electrons alone, at long wavelengths", "birefringence": "of the electrons alone, at long wavelengths; in size"}, "caution": "Some of these results are doubtful; see the notes after them.", "values": {"electronic permittivity": 7.3, "refractive index": 2.7, "birefringence": 0.593}, "details": {"electronic permittivity": "a mean over directions, with 6.56 along a, 6.27 across it in the plane of a and b, and 9.08 normal to that of the calculated P-1 cell", "refractive index": "a mean over directions, with 2.56 along a, 2.5 across it in the plane of a and b, and 3.01 normal to that of the calculated P-1 cell"}, "vCPU_hours": 180, "longest_run": "Our DFT code, PBE0 DFPT permittivity and Born charges with their ground state (16 atoms, 50 k-points): 4.4 h on 32 vCPUs (AMD EPYC)", "notes_on_the_results": {"notes": ["The static permittivity is too unsure to count as a result. A polar vibration, at 19 cm⁻¹, is too near zero to tell whether the crystal would distort, since for such a vibration a real frequency under 20 cm⁻¹ can't be told from an imaginary one."]}}, {"method": "r²SCAN+rVV10 with independent particles and HSE06's gap", "program": "our DFT code", "structure_from": "r²SCAN+rVV10", "calculation": "an absorption spectrum", "qualified_as": {"electronic permittivity": "a mean over directions", "refractive index": "at long wavelengths; a mean over directions", "birefringence": "at long wavelengths; in size"}, "values": {"electronic permittivity": 9.35, "refractive index": 3.06, "birefringence": 0.488}, "vCPU_hours": 1.6, "longest_run": "Our DFT code, r²SCAN+rVV10 single point with independent-particle optics (16 atoms, 40 k-points, 77 empty bands): 3.2 min on 16 vCPUs (AMD EPYC)"}, {"method": "r²SCAN0", "program": "our DFT code", "structure_from": "r²SCAN0", "calculation": "the dielectric response", "qualified_as": {"refractive index": "of the electrons alone, at long wavelengths", "birefringence": "of the electrons alone, at long wavelengths; in size"}, "notes": ["Those differ slightly, which adds to the error of any difference between the runs, and can by itself fail a check."], "caution": "Some of these results are doubtful; see the notes after them.", "values": {"electronic permittivity": 7.17, "refractive index": 2.68, "birefringence": 0.544}, "details": {"electronic permittivity": "a mean over directions, with 6.52 along a, 6.21 across it in the plane of a and b, and 8.8 normal to that of the calculated P-1 cell", "refractive index": "a mean over directions, with 2.55 along a, 2.49 across it in the plane of a and b, and 2.97 normal to that of the calculated P-1 cell"}, "vCPU_hours": 306, "longest_run": "Our DFT code, r²SCAN0 DFPT permittivity and Born charges with their ground state (16 atoms, 50 k-points): 8.8 h on 32 vCPUs (Intel Xeon)", "notes_on_the_results": {"notes": ["The static permittivity is too unsure to count as a result. A polar vibration, at 22 cm⁻¹, is too near zero to tell whether the crystal would distort, since for such a vibration a real frequency under 31 cm⁻¹ can't be told from an imaginary one."]}}, {"method": "r²SCANh", "program": "our DFT code", "structure_from": "r²SCANh", "calculation": "the dielectric response", "qualified_as": {"refractive index": "of the electrons alone, at long wavelengths", "birefringence": "of the electrons alone, at long wavelengths; in size"}, "caution": "Some of these results are doubtful; see the notes after them.", "values": {"static permittivity": 69.9, "electronic permittivity": 7.81, "refractive index": 2.8, "birefringence": 0.601}, "details": {"static permittivity": "a mean over directions, with 18.6 along a, 23 across it in the plane of a and b, and 168 normal to that of the calculated P-1 cell", "electronic permittivity": "a mean over directions, with 7.01 along a, 6.71 across it in the plane of a and b, and 9.72 normal to that of the calculated P-1 cell", "refractive index": "a mean over directions, with 2.65 along a, 2.59 across it in the plane of a and b, and 3.12 normal to that of the calculated P-1 cell"}, "vCPU_hours": 309, "longest_run": "Our DFT code, r²SCANh DFPT permittivity and Born charges with their ground state (16 atoms, 50 k-points): 8.7 h on 32 vCPUs (Intel Xeon)"}], "GW and the Bethe–Salpeter equation": [{"method": "r²SCAN+rVV10 with independent particles and G₀W₀'s gap", "program": "our DFT code", "structure_from": "r²SCAN+rVV10", "calculation": "an absorption spectrum", "qualified_as": {"electronic permittivity": "a mean over directions"}, "values": {"electronic permittivity": 8.84}, "vCPU_hours": 4.7, "longest_run": "Our DFT code, r²SCAN+rVV10 single point with independent-particle optics (16 atoms, 40 k-points, 77 empty bands): 8.8 min on 16 vCPUs (AMD EPYC)", "time_is_shared_with": ["r²SCAN+rVV10 with independent particles and G₀W₀'s gap, at 589 nm", "r²SCAN+rVV10 with independent particles and G₀W₀'s gap, at long wavelengths"]}, {"method": "r²SCAN+rVV10 with independent particles and G₀W₀'s gap, at 589 nm", "program": "our DFT code", "structure_from": "r²SCAN+rVV10", "calculation": "an absorption spectrum", "qualified_as": {"refractive index": "a mean over directions", "birefringence": "in size"}, "notes": ["A shift to G₀W₀'s gap, with no excitons to draw the absorption back down, tends to make the index and its dispersion too low, most where the gap is wide."], "values": {"refractive index": 3.4, "birefringence": 0.67}, "vCPU_hours": 4.7, "longest_run": "Our DFT code, r²SCAN+rVV10 single point with independent-particle optics (16 atoms, 40 k-points, 77 empty bands): 8.8 min on 16 vCPUs (AMD EPYC)", "time_is_shared_with": ["r²SCAN+rVV10 with independent particles and G₀W₀'s gap", "r²SCAN+rVV10 with independent particles and G₀W₀'s gap, at long wavelengths"]}, {"method": "r²SCAN+rVV10 with independent particles and G₀W₀'s gap, at long wavelengths", "program": "our DFT code", "structure_from": "r²SCAN+rVV10", "calculation": "an absorption spectrum", "qualified_as": {"refractive index": "a mean over directions", "birefringence": "in size"}, "notes": ["A shift to G₀W₀'s gap, with no excitons to draw the absorption back down, tends to make the index and its dispersion too low, most where the gap is wide."], "values": {"refractive index": 2.97, "birefringence": 0.457}, "vCPU_hours": 4.7, "longest_run": "Our DFT code, r²SCAN+rVV10 single point with independent-particle optics (16 atoms, 40 k-points, 77 empty bands): 8.8 min on 16 vCPUs (AMD EPYC)", "time_is_shared_with": ["r²SCAN+rVV10 with independent particles and G₀W₀'s gap", "r²SCAN+rVV10 with independent particles and G₀W₀'s gap, at 589 nm"]}]}, "without_a_value": [{"methods": ["the dielectric response, on HSE06+D3 in our DFT code"], "why": "It ran, and gave no value of this that we count. Its report says: This tool's values are printed only as calculated, and are too unsure to count as results. The response to a field didn't converge with the k-points of our usual mesh, and a run on a finer one gave no result. "}], "notes_on_the_results": {"notes_on_several_methods": [{"methods": ["B3LYP", "HSE06", "HSEsol", "PBE0", "r²SCAN0", "r²SCANh"], "note": "The field's k-mesh was a little too coarse. So the response is corrected by two thirds of the change that r²SCAN shows from that mesh to a converged one, since HSE06's electronic permittivity changed by about that share in our tests."}]}}